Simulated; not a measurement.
{"formula": "HfCrRh14", "space_group": "P4/mmm", "property": "relaxed structure and formation energy", "method": {"name": "r²SCAN", "program": "dft", "known_error": "On magnetic metals in our tests, it missed measured formation enthalpies by 0.08 eV per atom and volumes by 2% on average. Its competing phases and elements may have used any of our builds. Put on one zero, their energies agreed within 0.13 meV per atom in nine of ten, but about one magnetic run in fifty ended in another state."}, "notes": ["A learned potential took the relaxation's first steps, and DFT finished it. No distortion of lower symmetry was looked for, except any that an order of spins or orbitals brings, so the crystal may be unstable against one.", "The values with spin–orbit coupling rest on a further run, with no atom moved and the spins started along c. All the others leave it out.", "The hull is built from a list of measured and predicted phases of these elements, in the same method. Most of those were relaxed by a learned potential and then loosely by DFT, which in a few left the potential's cell as it was.", "In our tests the cohesive energies of 22 transition metals missed by 0.4 eV per atom on average, and a compound carries its elements' errors in proportion.", "The states at the Fermi level are averaged over about 0.1 eV.", "A label such as Rh1 counts that element's sites, in the structure's order.", "The formation energy is relative to hcp Hf, antiferromagnetic bcc Cr and fcc Rh.", "Our list of phases has no other structure of this formula, so none was compared.", "r²SCAN puts the magnetic metals Cr, Fe and Co too low in energy beside many of their compounds, so one that has been made can seem unstable, most of all where that element is among its competing phases. In our tests, the formation energies of CoSb, Co₂P, Zr₂Co, HfCo₂, FeGe, FeSi and Cr₃Si lay about 0.1 to 0.2 eV per atom above measured ones, but those of Pt's alloys with Cr or Fe (CrPt₃, FePt, FePt₃ and Fe₃Pt) lay about as far below.", "r²SCAN can give a metal moments that are too large, or that the real one lacks, and can choose the wrong order."], "values": {"formation_energy_eV_per_atom": -0.203, "energy_above_hull_meV_per_atom": 31, "cohesive_energy_eV_per_atom": 5.58, "band_gap_eV": 0.0, "states_at_fermi_level_per_eV_per_atom": 1.06, "unenhanced_sommerfeld_coefficient_mJ_per_K2_per_mol_of_atoms": 2.51, "density_g_per_cm3": 12.34, "volume_Å3_per_atom": 14.05, "magnetic_order": "antiferromagnetic", "kind_of_order_is_decided_in_this_method": true, "net_moment_μB_per_formula_unit": 0.0, "formation_energy_with_spin_orbit_eV_per_atom": -0.203, "band_gap_with_spin_orbit_eV": 0.0, "states_at_fermi_level_with_spin_orbit_per_eV_per_atom": 1.07, "dimensions_of_bonding": 3, "is_polar": false, "nearest_neighbours_Å": {"Rh–Rh": 2.67, "Cr–Rh": 2.7, "Hf–Rh": 2.7}, "neighbours": {"Hf": "12 Rh (4 at 2.70 and 8 at 2.75 Å) [cuboctahedron]", "Cr": "12 Rh (4 at 2.70 and 8 at 2.72 Å) [cuboctahedron]", "Rh1, Rh2 and Rh3": "12 Rh at 2.68 to 2.70 Å [cuboctahedron]", "Rh4": "2 Hf at 2.70 Å, 2 Cr at 2.70 Å and 8 Rh at 2.73 Å [cuboctahedron]", "Rh5": "10 Rh at 2.67 to 2.73 Å, 1 Cr at 2.72 Å and 1 Hf at 2.75 Å [cuboctahedron]"}, "shortest_distances_of_other_pairs_Å": {"Hf–Cr": 3.82}, "lowest_mixture_of_other_formulas": [{"formula": "Rh", "share_of_atoms": 0.5}, {"formula": "CrRh3", "space_group": "Pm-3m", "share_of_atoms": 0.25, "formation_energy_eV_per_atom": -0.155, "structure_is_from": "the Materials Project"}, {"formula": "HfRh3", "space_group": "Pm-3m", "share_of_atoms": 0.25, "formation_energy_eV_per_atom": -0.779, "structure_is_from": "the Materials Project"}], "energy_above_that_mixture_meV_per_atom": 31}, "structure": {"cell": {"a": 5.405, "c": 7.695}, "sites": [["Hf", "1a", 0, 0, 0], ["Cr", "1c", 0.5, 0.5, 0], ["Rh", "1b", 0, 0, 0.5], ["Rh", "1d", 0.5, 0.5, 0.5], ["Rh", "2e", 0, 0.5, 0.5], ["Rh", "2f", 0, 0.5, 0], ["Rh", "8r", 0.2526, 0.2526, 0.254]], "relaxed_in": "r²SCAN", "before_relaxation": {"source": "a calculated one from the Alexandria database", "space_group": "P4/mmm", "cell": {"a": 5.451, "c": 7.764}, "sites": [["Hf", "1a", 0, 0, 0], ["Cr", "1c", 0.5, 0.5, 0], ["Rh", "1b", 0, 0, 0.5], ["Rh", "1d", 0.5, 0.5, 0.5], ["Rh", "2e", 0, 0.5, 0.5], ["Rh", "2f", 0, 0.5, 0], ["Rh", "8r", 0.2538, 0.2538, 0.2514]]}}, "run_times": {"relaxation_and_ground_state": ["The learned potential PET-OMat, first guess at the structure, which DFT may not use (16 atoms): 12 s on 4 vCPUs (AMD EPYC).", "r²SCAN single point (16 atoms, 36 k-points, spin-polarised): 5.4 min on 4 vCPUs (Intel Xeon).", "r²SCAN relaxation, 2 runs (spin-polarised): 45 s (16 atoms, 245 k-points, 5 steps) and 67 s (32 atoms, 100 k-points, 4 steps) on 16 vCPUs (Intel Xeon).", "r²SCAN single point, 4 runs (16 atoms, light settings): from 21 s (192 k-points) to 66 s (192 k-points, spin-polarised) on 4 vCPUs (Intel Xeon), summing to 3.4 min.", "r²SCAN single point, 9 runs (spin-polarised): from 18 s (16 atoms, 250 k-points, light settings) to 1.9 min (32 atoms, 96 k-points, light settings) on 16 vCPUs (Intel Xeon), summing to 8.1 min.", "r²SCAN single point with band energies (32 atoms, 384 k-points, bands at 69 k-points, spin-polarised): 2.9 min on 16 vCPUs (Intel Xeon).", "r²SCAN single point with density of states (32 atoms, 50 k-points, 400-point k-mesh for the density of states, spin-polarised): 1.8 min on 16 vCPUs (Intel Xeon).", "r²SCAN+SOC single point with density of states (32 atoms, 50 k-points, 400-point k-mesh for the density of states): 4.1 min on 16 vCPUs (Intel Xeon).", "Together these used 5.6 vCPU-hours."]}}